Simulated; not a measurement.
{"formula": "PbF2", "space_group": "Fm-3m", "property": "relaxed structure and ground state", "method": {"name": "vdW-DF2", "program": "VASP 6.6.1", "in_general": "The crystal is relaxed with density functional theory in VASP, a plane-wave PAW code, using vdW-DF2, a nonlocal van der Waals functional, with spin. DFT starts from a learned potential's guess (PET-MAD or PET-OMat) where that lies near the starting structure, and from the starting structure too where the guess goes far. A few collinear magnetic orders are tried wherever a moment survives, and the relaxation keeps the starting symmetry unless such an order lowers it. All this is at 0 K, for perfectly ordered crystals, without zero-point energy, spin–orbit coupling or a Hubbard U. VASP gives the energies, forces and stresses, and our own optimiser moves the atoms and the cell, with the stress corrected for the finite cutoff.", "caveats": ["Spin–orbit coupling, which is left out, may narrow this gap. In our tests on 186 insulators with lead, pooled over methods from PBE and r²SCAN to hybrids and G₀W₀, it took 0.3 eV off the gap in the median, and up to 1.4."]}, "structure": {"cell": {"a": 6.08}, "sites": [["Pb", "4a", 0, 0, 0], ["F", "8c", 0.25, 0.25, 0.25]], "relaxed_in": "vdW-DF2", "starting_structure": "a measured one from the Crystallography Open Database", "before_relaxation": {"space_group": "Fm-3m", "cell": {"a": 5.94}, "sites": [["Pb", "4a", 0, 0, 0], ["F", "8c", 0.25, 0.25, 0.25]]}}, "values": {"volume_Å3_per_atom": 18.73, "density_g_per_cm3": 7.25, "formation_energy_eV_per_atom": -2.663, "band_gap_eV": 4.42, "least_direct_gap_eV": 4.58, "magnetic_order": "none"}, "measured": ["Measured at an unlisted temperature: a = 5.940 Å (Achary and Tyagi, Powder Diffraction, 2005; COD 9014557). The relaxed volume is 7.2% larger."], "notes_on_the_results": {"notes": ["Relaxed PbF₂: space group Fm-3m, 3 atoms in the primitive cell, 18.73 Å³ per atom, 7.25 g/cm³", "Neighbours: Pb has 8 F at 2.63 Å [PbF₈ cube]. F has 4 Pb at 2.63 Å.", "Formation energy: −2.663 eV per atom, from fcc Pb (space group Fm-3m) and F₂ molecules.", "Magnetism: no moments survive from a start with parallel spins.", "Band gap (vdW-DF2): 4.42 eV, indirect, from L to X. The least direct gap is 4.58 eV, at X. Spin–orbit coupling, which is left out, may narrow this gap. In our tests on 186 insulators with lead, pooled over methods from PBE and r²SCAN to hybrids and G₀W₀, it took 0.3 eV off the gap in the median, and up to 1.4."]}, "run_times": {"this_calculation": ["VASP, vdW-DF2 single point (3 atoms, 5×5×5 k-mesh, spin-polarised, light settings): 15 s on 16 vCPUs (Intel Xeon).", "The learned potential PET-OMat, finite-difference Hessian to precondition DFT's relaxation, 2 runs (3 atoms): 7 to 9 s each on 4 vCPUs (AMD EPYC).", "VASP, vdW-DF2 relaxation, 2 runs (3 atoms, 3 steps): 34 s (5×5×5 k-mesh) and 44 s (7×7×7 k-mesh) on 16 vCPUs.", "VASP, vdW-DF2 single point with band energies (3 atoms, 6×6×6 k-mesh, bands at 59 k-points): 25 s on 16 vCPUs (Intel Xeon).", "Together these used 33 vCPU-minutes."]}}